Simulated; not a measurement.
{"formula": "Cu2HgSiTe2Se2", "space_group": "C2", "property": "phonon spectrum", "method": {"name": "harmonic phonons by finite displacements in r²SCAN+rVV10", "program": "The DFT code for the forces and phonopy 4.13 for the dynamical matrices, with our own scripts for the force constants, their interpolation and the sums", "known_error": "In our tests of r²SCAN on insulators without moments, the highest optical frequency at Γ, without any longitudinal shift, was typically 1.3% from the measured one (91 crystals) and the entropy at 298 K 1.2% (62), with nine in ten within about 6 and 4%, but one soft polar mode was 30% too low. Those tests had phonopy's usual interpolation, and not this one, which hasn't been tested against measurement. It's least sure for the softest sound waves, which it can make too stiff or too soft, and so for the displacements, above all in layers, chains or molecules."}, "notes": ["The force constants are from frozen waves at 6 distinct wavevectors, on a superlattice that is at least 11 Å across.", "The band gap in r²SCAN+rVV10 is too small for Born charges, so the LO–TO splitting is left out near Γ, and the top of each band of modes may be too low. So may the highest frequency, and any gap between the bands may be too wide or not be real.", "The sums over the modes are given whether or not the crystal survives to each temperature, and leave out anharmonicity and thermal expansion.", "An instability between the calculated wavevectors could be missed, as could a weak one to a uniform strain.", "The Debye temperature is that of a Debye spectrum with the same mean frequency, and can lie far from the usual one, which rests on the sound waves.", "Wavevectors q are in the reciprocal axes of the conventional cell.", "The values leave out spin–orbit coupling.", "The remaining notes are on the crystal's structure and ground state.", "r²SCAN+rVV10 puts Cu's and Ag's filled d levels too high, so such a compound's gap is typically 0.6 to 1.1 eV too narrow, and can close."], "caution": "Some of these results are doubtful; see the notes after them.", "structure": {"cell": {"a": 12.661, "b": 5.932, "c": 5.909, "beta": 116.7}, "sites": [["Cu", "4c", 0.2499, 0, 0.2774], ["Hg", "2a", 0, 0.507, 0], ["Si", "2b", 0, 0.0332, 0.5], ["Te", "4c", 0.1391, 0.7859, 0.8607], ["Se", "4c", 0.1297, 0.2366, 0.4011]], "relaxed_in": "r²SCAN+rVV10", "starting_structure": "a calculated one from the Open Quantum Materials Database"}, "values": {"has_imaginary_modes": false, "highest_frequency_cm-1": 399, "optical_frequencies_at_gamma_cm-1": [33, 35, 52, 65, 89, 90, 124, 124, 139, 150, 153, 161, 168, 170, 174, 185, 187, 200, 341, 348, 390], "frequencies_at_zone_boundary_cm-1": {"q = (1, 0, 0)": [29, 30, 39, 48, 48, 54, 79, 80, 105, 110, 129, 129, 152, 153, 165, 166, 168, 175, 185, 190, 197, 348, 358, 396], "q = (1, 0, 1/2)": [32, 37, 43, 55, 58, 64, 80, 81, 109, 116, 119, 130, 143, 147, 164, 166, 173, 176, 184, 192, 200, 346, 354, 388], "q = (1/2, 1/2, 1/2)": [32, 33, 35, 39, 48, 57, 74, 77, 114, 121, 125, 140, 143, 147, 163, 169, 171, 172, 187, 193, 196, 346, 361, 399], "q = (1/2, 1/2, 0)": [32, 37, 43, 54, 59, 66, 79, 84, 102, 113, 121, 130, 145, 153, 160, 163, 173, 177, 188, 192, 198, 344, 361, 384], "q = (0, 0, 1/2)": [33, 38, 41, 52, 60, 69, 78, 85, 98, 109, 124, 131, 146, 150, 160, 167, 176, 179, 181, 190, 201, 351, 355, 384]}, "dispersion_cm-1": {"(ζ, 0, 0)": {"ζ = 0": [0, 0, 0, 33, 35, 52, 65, 89, 90, 123, 124, 139, 150, 153, 161, 168, 170, 174, 185, 187, 200, 341, 348, 390], "ζ = 1/4*": [14, 15, 25, 34, 36, 53, 64, 88, 89, 124, 125, 138, 151, 155, 159, 168, 170, 174, 185, 187, 199, 342, 349, 390], "ζ = 1/2*": [24, 25, 36, 40, 41, 60, 64, 85, 87, 126, 127, 134, 151, 155, 159, 169, 169, 174, 185, 188, 198, 345, 353, 392], "ζ = 3/4*": [28, 29, 39, 46, 46, 56, 78, 82, 90, 124, 128, 129, 152, 153, 162, 168, 169, 175, 185, 189, 197, 347, 357, 395], "ζ = 1": [29, 30, 39, 48, 48, 54, 79, 80, 105, 110, 129, 129, 152, 153, 165, 166, 168, 175, 185, 190, 197, 348, 358, 396]}, "(0, ζ, 0)": {"ζ = 0": [0, 0, 0, 33, 35, 52, 65, 89, 90, 123, 124, 139, 150, 153, 161, 168, 170, 174, 185, 187, 200, 341, 348, 390], "ζ = 1/4*": [25, 29, 38, 40, 52, 58, 66, 87, 88, 121, 122, 139, 150, 152, 161, 162, 173, 175, 186, 188, 200, 342, 354, 386], "ζ = 1/2*": [31, 39, 42, 53, 62, 66, 79, 83, 96, 118, 121, 130, 144, 153, 161, 163, 174, 175, 187, 192, 198, 344, 362, 384], "ζ = 3/4*": [33, 37, 39, 53, 54, 57, 79, 80, 109, 116, 123, 127, 146, 154, 161, 163, 171, 177, 186, 192, 195, 347, 361, 391], "ζ = 1": [29, 30, 39, 48, 48, 54, 79, 80, 105, 110, 129, 129, 152, 153, 165, 166, 168, 175, 185, 190, 197, 348, 358, 396]}, "(0, 0, ζ)": {"ζ = 0": [0, 0, 0, 33, 35, 52, 65, 89, 90, 123, 124, 139, 150, 153, 161, 168, 170, 174, 185, 187, 200, 341, 348, 390], "ζ = 1/8*": [15, 17, 27, 35, 38, 53, 65, 89, 90, 122, 125, 139, 149, 154, 160, 168, 170, 176, 184, 188, 200, 343, 349, 389], "ζ = 1/4*": [25, 30, 37, 42, 53, 63, 64, 86, 88, 119, 125, 138, 147, 153, 160, 165, 173, 177, 182, 189, 200, 346, 352, 386], "ζ = 3/8*": [31, 36, 40, 49, 59, 66, 78, 86, 88, 115, 124, 134, 145, 151, 160, 166, 176, 178, 181, 189, 200, 350, 354, 384], "ζ = 1/2": [33, 38, 41, 52, 60, 69, 78, 85, 98, 109, 124, 131, 146, 150, 160, 167, 176, 179, 181, 190, 201, 351, 355, 384]}}, "density_of_states": {"bin_width_cm-1": 20, "percent_of_modes": [0, 12, 10, 8, 5, 5, 10, 10, 15, 12, 0, 0, 0, 0, 0, 0, 0, 8, 1, 4]}, "mean_frequency_cm-1": 147, "mean_frequency_by_element_cm-1": {"Cu": 122, "Hg": 60, "Si": 327, "Te": 120, "Se": 155}, "debye_temperature_of_the_mean_frequency_K": 283, "widest_gap_cm-1": 140, "branch_groups": [{"branches": 21, "range_cm-1": [0, 201], "kinetic_energy_percent": {"Cu": 29, "Te": 28, "Se": 27, "Hg": 14}}, {"branches": 2, "range_cm-1": [341, 362], "kinetic_energy_percent": {"Si": 86}}, {"branches": 1, "range_cm-1": [384, 399], "kinetic_energy_percent": {"Si": 84, "Se": 15}}], "zero_point_energy_meV_per_atom": 27.4, "vibrational_free_energy_meV_per_atom": {"50 K": 26, "100 K": 20, "200 K": -6, "298 K": -42, "600 K": -196, "1000 K": -461}, "vibrational_entropy_J_per_K_mol_atoms": {"50 K": 7.3, "100 K": 16.9, "200 K": 30.8, "298 K": 40.0, "600 K": 56.9, "1000 K": 69.5}, "isochoric_heat_capacity_J_per_K_mol_atoms": {"50 K": 10.3, "100 K": 17.4, "200 K": 22.2, "298 K": 23.6, "600 K": 24.6, "1000 K": 24.8}, "isochoric_specific_heat_at_298_K_J_per_g_K": 0.245, "mean_on_site_force_constant_N_per_m": {"Cu": 66, "Hg": 64, "Si": 191, "Te": 135, "Se": 134}, "rms_displacement_along_one_axis_at_298_K_Å": {"Cu": 0.135, "Hg": 0.152, "Si": 0.097, "Te": 0.106, "Se": 0.107}, "rms_displacement_along_one_axis_at_0_K_Å": {"Cu": 0.053, "Hg": 0.044, "Si": 0.05, "Te": 0.039, "Se": 0.043}, "rms_displacement_by_axis_at_298_K_Å": {"Cu": {"a": 0.139, "b": 0.133, "c": 0.132}, "Hg": {"a": 0.146, "b": 0.147, "c": 0.151}, "Si": {"a": 0.095, "b": 0.097, "c": 0.098}, "Te": {"a": 0.112, "b": 0.105, "c": 0.106}, "Se": {"a": 0.1, "b": 0.107, "c": 0.106}}}, "ground_state": {"method": "r²SCAN+rVV10", "program": "dft", "energy_above_hull_meV_per_atom": 31, "magnetic_order": "none"}, "notes_on_the_results": {"notes": ["For the interpolation, each force constant is shared among its pair's periodic images, with weights that fall as the seventh power of their distance, and the shares are then adjusted to meet Born and Huang's conditions of rotational invariance and zero stress. That leaves the modes at the superlattice's own wavevectors as they were calculated.", "With so small a gap the electrons are smeared by 0.15 eV, as a metal's are, which can put some of them across it.", "The zone's boundary is listed only where a wave doubles the cell. The softest mode there has 74% of its kinetic energy on Hg, 11% on Te and 10% on Se. Hg moves furthest.", "The dispersion's lines are in the reciprocal axes of the conventional cell, and run from Γ up to the wave that doubles the primitive cell. A point with * is interpolated, which is least sure for the lowest branches, and can make a real mode imaginary, or an imaginary one real. Without the LO–TO splitting, its longitudinal modes may be too low at ζ = 0, and any interpolated point is less sure."]}, "run_times": {"this_property": ["r²SCAN+rVV10 single point, 114 runs: from 27 s (8 atoms, 480 k-points) to 3.3 min (16 atoms, 240 k-points) on 16 vCPUs, summing to 2.4 h.", "phonopy, phonon spectrum and thermal properties from given force constants (8 atoms): 2 s on 4 vCPUs (AMD EPYC).", "phonopy, phonon spectrum and thermal properties from given force constants (8 atoms): 2 s on 1 vCPU (Intel Xeon).", "phonopy, phonon density of states from given force constants (8 atoms): 1 s on 1 vCPU (Intel Xeon).", "phonopy, phonon dispersion from given force constants (8 atoms): 1 s on 1 vCPU (Intel Xeon).", "Together these used 38 vCPU-hours."]}}